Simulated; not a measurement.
{"formula": "GaN", "space_group": "P6_3mc", "property": "the optical frequencies, with the atoms that move in each", "method": {"name": "lattice dynamics at Γ, starting from the crystal as relaxed in BEEF-vdW", "program": "VASP 6.6.1", "run_in": "BEEF-vdW", "as_run": ["VASP calculated the vibrations at Γ from displacements in BEEF-vdW, for the relaxed crystal."], "in_general": "The harmonic frequencies at the zone centre of the primitive cell are calculated in the ground state's own method and magnetic order, for a metal or an insulator. They leave out the longitudinal shift, anharmonicity and the rest of the zone, so they can't show that a crystal is stable. Against 15 or more crystals' measurements, r²SCAN's and HSE06's highest frequency was typically 2 or 3% off, more if soft. Our DFT code gives the force constants, or VASP the forces on displaced atoms, from which our own scripts take them. The scripts impose the crystal's symmetry and the acoustic sum rule, and find the modes."}, "notes": ["VASP calculated the vibrations at Γ from displacements in BEEF-vdW, for the relaxed crystal."], "structure": {"cell": {"a": 3.23, "c": 5.266}, "sites": [["Ga", "2b", "1/3", "2/3", 0], ["N", "2b", "1/3", "2/3", 0.3766]], "relaxed_in": "BEEF-vdW", "starting_structure": "a calculated one from the Materials Project"}, "values": {"lowest_optical_vibration_at_Γ_in_cm⁻¹": 137, "highest_vibration_at_Γ_without_the_longitudinal_shift_in_cm⁻¹": 651}, "notes_on_the_results": {"notes": ["Optical vibrations at Γ in cm⁻¹, each with the element that has the largest share of its kinetic energy: 137 (×2, 89% Ga), 319 (100% Ga), 497 (83% N), 519 (×2, 83% N), 526 (×2, 89% N), 651 (100% N). In a polar crystal these are the transverse frequencies.", "Each element's frequency in cm⁻¹, if one of its atoms moved in every primitive cell, all in step, with the other atoms held, as a root mean square over sites and directions: Ga 234 and N 512. That leaves out the forces between an atom and its own copies, the nearest 3.2 Å away, so an atom that moved alone could be far faster. The root mean square of all the frequencies at Γ, with the three acoustic ones as zero, is 398 cm⁻¹."]}, "run_times": {"this_calculation": ["VASP, BEEF-vdW forces in one displaced cell for Γ phonons, 4 runs (4 atoms, 405 k-points): 29 to 57 s each on 16 vCPUs, summing to 2.9 min."]}}